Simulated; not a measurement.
{"formula": "CrMn6Co5", "space_group": "Cmmm", "property": "plasma frequency and Fermi velocity", "method": {"name": "r²SCAN", "program": "The DFT code and BoltzTraP2 26.3.1", "known_error": "In our tests on 28 metals, its plasma frequencies missed the measured ones by 13% in the median and were mostly too high, most of all in the magnets Fe and FeSn, at 1.7 and 2.6 times the measured."}, "notes": ["BoltzTraP2 interpolated the bands from 4416 irreducible k-points. The sums over the Fermi surface are at 300 K, without spin–orbit coupling. The plasma frequency is Drude's, unscreened. All electrons are taken to have one mean free path λ, which isn't calculated. Correlations that make electrons heavier are left out.", "These are the figures of the magnetic order that is given, and can change much with that order.", "The remaining notes are on the crystal's structure and ground state.", "r²SCAN puts the magnetic metals Cr, Fe and Co too low in energy beside many of their compounds, so one that has been made can seem unstable, most of all where that element is among its competing phases.", "r²SCAN can give a metal moments that are too large, or that the real one lacks, and can choose the wrong order.", "r²SCAN's large moments on Mn made several metals' volumes over 5% too large in our tests."], "structure": {"cell": {"a": 4.058, "b": 12.169, "c": 5.752}, "sites": [["Cr", "2a", 0, 0, 0], ["Mn", "4l", 0, 0.5, 0.2576], ["Mn", "8n", 0, 0.1696, 0.253], ["Co", "2d", 0, 0, 0.5], ["Co", "4i", 0, 0.3344, 0], ["Co", "4j", 0, 0.3349, 0.5]], "relaxed_in": "r²SCAN", "starting_structure": "a calculated one from the Alexandria database"}, "values": {"plasma_frequency_eV": 2.73, "rms_fermi_velocity_1e5_m_per_s": 2.29, "resistivity_times_mean_free_path_1e-16_ohm_m2": 17.8, "lowest_plasma_frequency_eV": 2.62, "highest_plasma_frequency_eV": 2.88, "resistivity_times_mean_free_path_along_best_axis_1e-16_ohm_m2": 16.6, "resistivity_times_mean_free_path_along_worst_axis_1e-16_ohm_m2": 18.8, "spin_polarisation_of_current_percent": 43}, "ground_state": {"method": "r²SCAN", "program": "dft", "energy_above_hull_meV_per_atom": 30, "magnetic_order": "ferrimagnetic"}, "notes_on_the_results": {"notes": ["The plasma frequency is 2.88 eV along c, 2.68 along a and 2.62 along b, with a root mean square of 2.73.", "The resistivity times λ is 16.6 × 10⁻¹⁶ Ω m² along c, 18.2 along a and 18.8 along b, with a harmonic mean of 17.8.", "The mean plasma frequency is 2.31 eV for the majority spin and 1.45 eV for the minority spin, which add in squares. In these sums the two spins have 0.58 and 0.06 states per eV and atom, with root-mean-square velocities of 2.05 and 3.86 × 10⁵ m/s. With one relaxation time, the current's spin polarisation is 43%, in favour of the majority spin."]}, "run_times": {"this_property": ["r²SCAN single point with band energies, 26 runs (12 atoms, 576 k-points, spin-polarised): from 21 s (bands at 102 k-points) to 1.8 min (bands at 339 k-points) on 16 vCPUs, summing to 19 min.", "BoltzTraP2, band interpolation and Boltzmann transport, 4 runs (12 atoms, 17 bands): from 7 s (102 irreducible k-points) to 22 s (1,632 irreducible k-points) on 4 vCPUs (AMD EPYC), summing to 45 s.", "BoltzTraP2, band interpolation and Boltzmann transport (12 atoms, 17 bands, 4,416 irreducible k-points): 87 s on 32 vCPUs (AMD EPYC).", "Together these used 5.9 vCPU-hours."]}}